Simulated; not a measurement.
{"formula": "NH4MgPO4·6H2O", "space_group": "Pmn2_1", "property": "point defect", "of": {"defect": "Mg vacancy"}, "method": {"name": "r²SCAN+rVV10 supercell at one k-point, searched from several starting structures in PBEsol, corrected for its size, and set against HSE06's band edges", "program": "VASP 6.6.1, with our DFT code for the band edges and the permittivity, and pydefect 0.10.1 for the correction"}, "notes": ["Charges from +2 to −2 were calculated, in a supercell of 116 atoms whose images lie 9.2 Å apart. There, at one mean-value k-point, away from Γ, VASP relaxed 32 defect structures with PBEsol, and then, with r²SCAN+rVV10, the best at each charge that the defect held. A relaxation stops, often at its first step in the second functional, once it is predicted to gain under 4 meV more in the first or 8 meV in the second, and that gain is counted. One that runs out of steps may have up to 50 meV left. The size correction (after Kumagai and Oba) uses a static permittivity of 5.4 to 6.9 by axis.", "Each charge's spin was chosen at a k-point that splits degenerate levels, and in PBEsol unless another came close there, so a higher one may be the true one. Only the nearest neighbours are listed, so longer bonds may be left out.", "The remaining notes are on the crystal's structure and ground state.", "In a crystal of molecules, the gap in r²SCAN+rVV10 was typically 35 to 45% narrower than by G₀W₀ in our tests."], "caution": "Some of these results are doubtful; see the notes after them.", "structure": {"cell": {"a": 6.902, "b": 6.049, "c": 11.128}, "sites": [["N", "2a", 0, 0.1217, 0.0003], ["H", "2a", 0, 0.1449, 0.0915], ["H", "2a", 0, 0.2709, 0.9529], ["H", "2a", 0, 0.678, 0.3959], ["H", "2a", 0, 0.7769, 0.5278], ["H", "4b", 0.1205, 0.0275, 0.9803], ["H", "4b", 0.1169, 0.5084, 0.2412], ["H", "4b", 0.1808, 0.877, 0.7166], ["H", "4b", 0.1798, 0.6673, 0.9331], ["H", "4b", 0.202, 0.2953, 0.5544], ["H", "4b", 0.2512, 0.1245, 0.7298], ["Mg", "2a", 0, 0.1289, 0.3613], ["P", "2a", 0, 0.499, 0.733], ["O", "2a", 0, 0.4469, 0.2819], ["O", "2a", 0, 0.5198, 0.8714], ["O", "2a", 0, 0.7314, 0.6752], ["O", "2a", 0, 0.8163, 0.4412], ["O", "4b", 0.1839, 0.3755, 0.6918], ["O", "4b", 0.2062, 0.0304, 0.2411], ["O", "4b", 0.2224, 0.235, 0.4718]], "relaxed_in": "r²SCAN+rVV10", "starting_structure": "a measured one from the Crystallography Open Database"}, "values": {"stable_charges": null, "transition_levels": null, "formation_energy_with_fermi_level_at_valence_band_top_eV": null, "formation_energy_with_fermi_level_in_mid_gap_eV": null}, "ground_state": {"method": "r²SCAN+rVV10", "program": "our DFT code", "energy_above_hull_meV_per_atom": 0, "magnetic_order": "none"}, "notes_on_the_results": {"notes": ["The band edges are HSE06's, by our DFT code, 6.7 eV apart. Aligned by the mean electrostatic potential, HSE06's valence-band top lies 0.79 eV below r²SCAN+rVV10's, and its conduction-band bottom 0.51 eV above r²SCAN+rVV10's, whose gap is 5.42 eV with the supercell's settings. Unless it is said below, a deep level stays put while those edges move, so its depth changes by that edge's shift.", "The defect's levels aren't settled, since at a charge of 0 and −1 a run didn't finish or didn't settle.", "The study goes on without counting those runs of the defect, so none of the numbers below is settled. As the Fermi level rises through the gap, the defect's charge goes from +2 to 0, then −1, then −2. (+2/0) lies 1.18 eV above the valence-band top and 5.54 eV below the conduction-band bottom. It takes more than one electron at once (negative U), and there the charge +1 lies 0.13 eV higher. (0/−1) lies 2.54 eV above the valence-band top and 4.18 eV below the conduction-band bottom. (−1/−2) lies 2.61 eV above the valence-band top and 4.11 eV below the conduction-band bottom.", "At a charge of −2, its 6 nearest O (at first 2.04 to 2.12 Å away) move by 0.2 to 0.5 Å outwards. At a charge of −1, with one unpaired electron and 78% of the atoms' spin on two O, one H atom nearby moves 1.6 Å towards the site, and then has 1 O at 0.97 Å, while one other H atom moves 1.0 Å towards the site. At a charge of 0, one H atom nearby moves 1.8 Å towards the site, and then has 1 O at 1.04 Å, while 3 other H atoms move 0.9 to 1.5 Å, and two O have formed a bond of 1.46 Å. At a charge of +2, with two unpaired electrons and 97% of the atoms' spin on two O, one H atom nearby moves 2.0 Å towards the site, and then has 1 O at 0.98 Å, while 2 other H atoms move 1.1 to 1.5 Å, and two O have formed a bond of 1.23 Å.", "Formation energy, not settled: 3.44 eV with the Fermi level in mid-gap (2.65 eV at the valence-band top and −3.28 eV at the conduction-band bottom), with a chemical potential, counted from the element at 0 K, of −4.52 eV for Mg, in equilibrium with N₂ gas at 1000 K and 1 bar, solid H₂O from the Materials Project, solid (NH₄)₂Mg₃(HPO₄)₄·8H₂O from the Materials Project and solid MgHPO₄·3H₂O from the Materials Project. By these energies the crystal can't form from H₂, N₂ and O₂ at 1000 K and 1 bar (−0.71 eV for H, −1.03 eV for N and −1.10 eV for O), so the growth that needs the least of those gases is taken, whether or not it is the best. Under the conditions that favour it least, it costs 0.08 eV more. Where the energy is below zero, the defect would form until it had moved the Fermi level.", "At a charge of −1 the defect can capture an electron from the conduction-band bottom, which frees 4.11 eV. Its luminescence isn't settled, since its levels aren't, so these numbers are only for information. The atoms then move, by 7.4 amu^½ Å in mass-weighted distance, and give 1.41 eV to phonons, so the emission peaks at 2.70 eV. Of that relaxation, 0.39 eV is the correction for the cell's size, mostly for the ions' polarisation beyond it. The motion and its forces are only those within the cell. By the forces that set off that motion, the phonons' mean energy is 169 meV, and so the Huang–Rhys factor is 8.3. That makes the band 1.15 eV wide at half its height in the cold, and 1.15 eV at 300 K. The two states' parabolas cross 1.3 eV up, which is the classical barrier to capture without light. Any error in HSE06's gap passes into these energies.", "At a charge of +2, +1, 0 and −1 at least one starting structure didn't settle, or rearranged the whole cell, and is left out. At a charge of 0 or above, the vacancy's holes can bond the anions around it in many ways. So further starting structures brought those anions together, or moved one towards the empty site. The most promising new structures, if any, were also relaxed in r²SCAN+rVV10, and count where it finds them clearly lower. A still lower one isn't ruled out. Not every starting structure settled in the search for a distortion that traps a hole at a charge of −2, so a lower state at a charge of −1 may have been missed.", "These further numbers aren't settled. At a charge of −1 the search for a trapped hole found one that is bound by 3.66 eV, but without the hole that structure didn't settle. The distortion that traps the hole costs 1.86 eV, so that its light would peak at 1.20 eV."], "on_the_method": {"known_error": "This sort of defect wasn't checked systematically, but donors' levels deeper than 0.1 eV were 0.4 eV from measured ones on average, and anion vacancies' 0.6 eV; formation energies were 0.5 eV off for Schottky and Frenkel pairs, nearly all in halides, and a like calculation of neutral oxygen vacancies was 0.8 eV off."}}, "run_times": {"this_property": ["Our DFT code, r²SCAN single point (58 atoms, 24 k-points): 25 s on 4 vCPUs (AMD EPYC).", "Our DFT code, r²SCAN single point (58 atoms, 90 k-points): 10 s on 16 vCPUs (AMD EPYC).", "Our DFT code, r²SCAN single point with band energies, 3 runs (58 atoms): from 16 s (24 k-points, bands at 58 k-points) to 25 s (75 k-points, bands at 4 k-points) on 16 vCPUs, summing to 64 s.", "Our DFT code, HSE06 single point with band energies (58 atoms, 18 k-points, bands at 1 k-point): 94 s on 16 vCPUs (AMD EPYC).", "Our DFT code, r²SCAN DFPT Γ-point phonons, permittivity and Born charges with their ground state (58 atoms, 24 k-points, further k-points of its own for the field's response): 4.7 min on 16 vCPUs (Intel Xeon).", "pydefect, finite-size charge corrections, 40 runs: 2 to 4 s each on 4 vCPUs, summing to 94 s.", "Its runs, timed or not, include those on the perfect crystal, and any on an element, but not those behind its hull of competing phases."]}}